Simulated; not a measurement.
{"formula": "Ba2RhIrZn6", "space_group": "R-3m", "property": "plasma frequency and Fermi velocity", "method": {"name": "r²SCAN", "program": "The DFT code and BoltzTraP2 26.3.1", "known_error": "In our tests on 28 metals, its plasma frequencies missed the measured ones by 13% in the median and were mostly too high, most of all in the magnets Fe and FeSn, at 1.7 and 2.6 times the measured."}, "notes": ["BoltzTraP2 interpolated the bands from 111 irreducible k-points. The sums over the Fermi surface are at 300 K, without spin–orbit coupling. The plasma frequency is Drude's, unscreened. All electrons are taken to have one mean free path λ, which isn't calculated. Correlations that make electrons heavier are left out."], "values": {"plasma_frequency_eV": 3.01, "rms_fermi_velocity_1e5_m_per_s": 3.95, "resistivity_times_mean_free_path_1e-16_ohm_m2": 24.7, "lowest_plasma_frequency_eV": 2.89, "highest_plasma_frequency_eV": 3.25, "resistivity_times_mean_free_path_along_best_axis_1e-16_ohm_m2": 21.7, "resistivity_times_mean_free_path_along_worst_axis_1e-16_ohm_m2": 26.5}, "structure": {"cell": {"a": 6.722, "c": 17.06}, "sites": [["Ba", "6c", 0, 0, 0.2869], ["Rh", "3a", 0, 0, 0], ["Ir", "3b", 0, 0, 0.5], ["Zn", "18h", 0.1428, 0.8572, 0.1053]], "relaxed_in": "r²SCAN", "starting_structure": "a calculated one from the Alexandria database"}, "ground_state": {"method": "r²SCAN", "program": "dft", "energy_above_hull_meV_per_atom": 0, "magnetic_order": "none"}, "notes_on_the_results": {"notes": ["The plasma frequency is 2.89 eV in the ab plane and 3.25 along c, with a root mean square of 3.01. On their own k-mesh, these sums have 0.50 states per eV and atom at the Fermi level.", "The resistivity times λ is 26.5 × 10⁻¹⁶ Ω m² in the ab plane and 21.7 along c, with a harmonic mean of 24.7."]}, "run_times": {"this_property": ["r²SCAN single point with band energies (10 atoms, 6×6×6 k-mesh, bands at 44 k-points): 20 s on 4 vCPUs (AMD EPYC).", "r²SCAN single point with band energies, 2 runs (10 atoms, 6×6×6 k-mesh): 10 s (bands at 111 k-points) and 16 s (bands at 320 k-points) on 16 vCPUs (AMD EPYC).", "BoltzTraP2, band interpolation and Boltzmann transport, 2 runs (10 atoms, 4 bands): 4 s (44 irreducible k-points) and 4 s (111 irreducible k-points) on 4 vCPUs (Intel Xeon).", "Together these used 8.8 vCPU-minutes."]}}